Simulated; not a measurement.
{"formula": "Rb3H6TeO6Cl3", "space_group": "R-3c", "property": "electric field gradients and quadrupole couplings", "method": {"name": "r²SCAN", "program": "dft", "known_error": "In our tests on 74 crystals, 83 quadrupole couplings of various elements lay typically 10% from the measured ones, and within 25% four times in five, though small ones can be far off."}, "notes": ["The gradients are for atoms at rest. Vzz is the tensor's principal value of largest size. A coupling is the size of eQVzz/h, for the isotope's tabulated quadrupole moment Q (Stone, IAEA, INDC(NDS)-0833, 2021).", "Spin–orbit coupling is left out, which can move the gradients at and beside Te. In our tests it moved some heavy elements' by next to nothing, and Bi's in Bi₂Se₃ by over half.", "Our tests had no ²H. Where water or a CH₃, NH₃ or NH₄ group turns, a measured coupling is an average, and can be far smaller.", "The remaining notes are on the crystal's structure and ground state.", "The gap in r²SCAN is typically 20 to 30% too narrow, by our tests."], "caution": "Some of these results are doubtful; see the notes after them.", "structure": {"cell": {"a": 14.614, "c": 10.533}, "sites": [["Rb", "18e", 0.4539, 0, 0.25], ["H", "36f", 0.0599, 0.1459, 0.3469], ["Te", "6b", 0, 0, 0], ["Cl", "18e", 0.2349, 0, 0.25], ["O", "36f", 0.022, 0.1197, 0.8995]], "relaxed_in": "r²SCAN", "starting_structure": "a calculated one from the Materials Project"}, "values": {"sites": {"Rb": {"Vzz_1e21_V_per_m2": 4.51, "asymmetry": 0.17, "isotope": "87Rb", "quadrupole_coupling_size_MHz": 14.5, "highest_NQR_line_MHz": 7.31}, "H": {"Vzz_1e21_V_per_m2": 3.47, "asymmetry": 0.11, "isotope": "2H", "quadrupole_coupling_size_MHz": 0.24, "highest_NQR_line_MHz": 0.186}, "Te": {"Vzz_1e21_V_per_m2": -3.37, "asymmetry": 0.0}, "Cl": {"Vzz_1e21_V_per_m2": -2.48, "asymmetry": 0.31, "Vzz_axis": "at 88° to the line to its nearest atom, an H", "isotope": "35Cl", "quadrupole_coupling_size_MHz": 4.9, "highest_NQR_line_MHz": 2.49}, "O": {"Vzz_1e21_V_per_m2": -13.0, "asymmetry": 0.87, "isotope": "17O", "quadrupole_coupling_size_MHz": 8.07, "highest_NQR_line_MHz": 2.18}}}, "ground_state": {"method": "r²SCAN", "program": "dft", "energy_above_hull_meV_per_atom": 0, "magnetic_order": "none"}, "notes_on_the_results": {"notes": ["By Löwdin's projections, Cl's p orbital along the axis of Vzz holds 1.95 electrons, and the two across it 1.89 each on average. These counts move charge from anions to cations, so they compare only between sites with like neighbours, and to about 0.03 electron. In our tests an imbalance of under 0.2 electron followed the gradient poorly.", "Where the asymmetry is near 1, Vzz's sign and axis say little."]}, "run_times": {"this_property": ["r²SCAN single point with electric field gradients (38 atoms, 4×4×4 k-mesh): 11 s on 16 vCPUs (AMD EPYC).", "r²SCAN single point (38 atoms, 4×4×4 k-mesh): 16 s on 16 vCPUs (AMD EPYC).", "Together these used 7.2 vCPU-minutes."]}}